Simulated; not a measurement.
{"title": "Selective deposition: H₂ [hydrogen] on what MoCp₂H₂ [bis(cyclopentadienyl)dihydridomolybdenum] leaves on amorphous Si₃N₄ with 4.3 NH₂ and 4.3 NH per nm²", "notation": "A star marks what is bound to the surface. Cp is cyclopentadienyl. Where an atom is called the face's, it may be the fragment's.", "series": [{"series": "Selective deposition: H₂ [hydrogen] on what MoCp₂H₂ [bis(cyclopentadienyl)dihydridomolybdenum] leaves on each surface", "what_changes": "the surface"}, {"series": "Selective deposition: H₂ [hydrogen] on what each precursor leaves on amorphous Si₃N₄ with 4.3 NH₂ and 4.3 NH per nm²", "what_changes": "the precursor"}, {"series": "Selective deposition: each co-reactant on what MoCp₂H₂ [bis(cyclopentadienyl)dihydridomolybdenum] leaves on amorphous Si₃N₄ with 4.3 NH₂ and 4.3 NH per nm²", "what_changes": "the co-reactant"}], "method": {"slab": "The slab was cut from a glass that learned NEP potentials quenched from the melt, and that r²SCAN+rVV10 relaxed to zero stress. Its lower part is held, and the cut bonds there are capped with H. The learned PET-MAD-S 1.6 annealed both the glass and the slab's top, and r²SCAN+rVV10 then chose among several forms. It carries the product of the fastest first reaction that was found, N–H* + MoCp₂H₂ → N–MoH₂(C₅H₅)* + CpH. For this record DFT relaxed all but the 39 held atoms of the slab's 117 (MoSi₃₁C₅H₃₄N₄₆), in a periodic cell of 10.73 by 10.87 Å at 87° (1.16 nm²) that is 27.5 Å high.", "dft": "Plane-wave PAW DFT, with a cutoff of 510 eV (around which the plane waves fade out), the Γ point alone, Gaussian smearing of 0.01 eV and a dipole correction. Each gas is one molecule in a box, at the same cutoff. Structures were converged on r²SCAN+rVV10's own forces, to 0.03 eV/Å unless a doubt says otherwise, by our optimiser, in which a learned potential only chooses the next point. Each energy is then a single point with a search for lower electronic states, magnetic ones included. The values in HSE06-D3(BJ), optB88-vdW, rev-vdW-DF2 and ωB97M-V are such single points on r²SCAN+rVV10's structures, and not those methods' own minima or saddles.", "search_for_poses": "The bound state is the lowest unreacted one that the searches for reactions met, so only places near the reacting sites were tried.", "search_for_reactions": "The sorts of reaction were chosen by rule, from the molecule's groups and the face's sites. Each was searched with the potential PET-MAD (PET-MAD-S 1.6, learned from r²SCAN without spin), with D3(BJ) added, from many docked starts at a few sites of each kind, by climbing from half-made bonds and by driving them. A second search with a learned potential proposed further paths. DFT followed the likeliest paths of the likeliest sorts, going by their tops and by how firmly their products are held. A product is its own path's, and a lower one may lie at another site. A saddle has a negative curvature in DFT, and was followed down on both sides. No barrier was searched for between the gas, the bound state and a path's own start. A lower path, or another reaction altogether, may exist.", "warnings": "The optimiser's points go through the program's interface for dynamics, which can warn of a trajectory's energy whenever the search jumps to an unrelated structure. A real change of electronic state at a given structure shows against its single point, and is then listed as a doubt.", "states": "All of these are r²SCAN+rVV10's, unless a key names another method. An atom's number is its place in the cell, and a bonded neighbour is any atom within about 1.3 times the sum of the covalent radii, which at a saddle can be a mere contact. Energies count from the surface before the step, with any arriving gas far away. An imaginary wavenumber is from DFT's curvature along a direction that the optimiser's model gave, so its size is a lower limit. Atoms' moments are Hirshfeld's. A slab's gap and edges are those of the whole thin slab at its k-points, surface states and underside included, so they aren't the material's own. Where a molecule has no bound empty level, its LUMO is a state of its box. The dipole is the whole cell's, and is positive where its positive end is on top. Lists of vibrations hold the other atoms still, and so can give a smaller imaginary one. Positions are those of the molecule and the atoms that hold it, with the vacuum along +z."}, "known_errors": ["This method's transition states missed our check against measurements: r²SCAN+rVV10 put 18 of 19, mostly of small molecules on silicon and metals, lower against the gas than experiments do, and was off by 0.38 eV on average (76% of their mean size, or 3.7 decades in a rate at 250 °C), and rev-vdW-DF2 by 0.30 eV (59%). A second check judged r²SCAN+rVV10's mean errors by pass marks that we fixed beforehand. Its measurements are mostly of small molecules, and its desorptions mostly of weakly bound ones, near 200 K. The 55 free-energy barriers to desorption from metals were 22% off, mostly too high, which passes, but is no better than guessing one value for all (rev-vdW-DF2 was 30% off, mostly too low, and misses). Without Au and Ag r²SCAN+rVV10's error is 32%, which would miss. The 31 on bare oxides and graphite were 18% off, which passes (rev-vdW-DF2 was 29% off, and misses). The 20 prefactors of desorption were 1.5 decades off, mostly too high, which only just passes, but is no better than guessing one value for all. The 16 free-energy barriers to a first reaction on metals were 26% off, mostly too low, which misses (rev-vdW-DF2 was 26% off, mostly too low, and misses). The 14 free-energy barriers to a layer's decomposition on metals were 51% off, mostly too high, which misses, and is no better than guessing one value for all (rev-vdW-DF2 was 50% off, and misses). The worst was four times too high, in a perfect layer that left its fragments no free site, and 3 more layers gave no value. The 10 chances that a precursor reacts at a collision were 4.2 decades off, too high in 8, which misses, and is no better than guessing one value for all (rev-vdW-DF2 was 4.0 decades off, too high in 8, and misses). About half of those references are our estimates from the dose that saturates a face, whereas the calculation is for its best site. The 12 chances that H₂ or CH₄ reacts at a collision with a metal were 1.6 decades off, too high in 12, which passes (rev-vdW-DF2 was 1.0 decades off, too high in 10, and passes). The 43 full layers' densities were 27% off, which misses. On metals the outcome was right for 42 of 43 molecules that react on heating, and 18 of 27 that leave whole, which misses. Another 5 of its slowest cases hadn't ended. No rate was checked for a precursor of Mo, Ru or Hf, on a native oxide, or for any precursor on a layer.", "In r²SCAN+rVV10, 39 bound states moved by 0.02 eV on average (1% of the binding), and by 0.2 eV at most. The tops of 34 fastest reactions moved by 0.11 eV (11% of the barrier): four were lower by 0.1 to 0.5 eV, and three were higher, the worst by 0.8 and 1.2 eV. Once a slower reaction's top fell by 0.5 eV, which made it the fastest. Both searches share their potentials and their rules for sites, so they can miss the same path.", "Outside the rates, energies are electronic ones, extrapolated to no smearing, with no zero-point, thermal or entropy terms and no spin–orbit coupling. They hold for this slab and coverage, and the slab's size wasn't varied for this case.", "The face is one ideal slab, without steps, defects or impurities other than any that its description names, and it carries one such molecule in each cell.", "These are calculated steps on ideal slabs, and no forecast of whether or where a film grows, even where the methods agree. A rule that we built on such steps called 22 of 50 published cases of selective deposition rightly (44%), where always saying “no selectivity” gets 25.", "The Si₃N₄ slab isn't in its lowest form. The values here count from the slab as it was prepared, unless they say otherwise."], "doubts": ["This is one patch of 1.2 nm² of one glass, whose sites differ from each other and from other patches'. Its top has tetrahedra that share an edge, which may be unusually reactive.", "Some of these results are doubtful; see the notes after them."], "binding": {"value": {"quantity": "adsorption energy, which is negative where it binds. With its sign turned it's the barrier to desorption, if none lies in the way of adsorption", "eV": {"r²SCAN+rVV10": -0.22, "HSE06-D3(BJ)": -0.21, "optB88-vdW": -0.19, "rev-vdW-DF2": -0.19, "ωB97M-V": -0.14}, "agreement": "The slab's 5 methods with dispersion agree on the sign, and span 0.08 eV, or 36% of r²SCAN+rVV10's value."}, "held_by": "2 bonds between its H and the face's Mo", "shortest_distances_Å": {"its H to the face's Mo": 1.82}, "its_most_stretched_bond": "H–H, by 19%", "states": {"the surface alone": {"bonded_neighbours_Å": {"Mo105": "H117 1.67, H116 1.70, N100 2.02, N67 2.46, C110 2.18, C106 2.20, C109 2.29, C107 2.32, C108 2.38"}, "bader_charges_e": {"Mo105": 1.51}, "gap_eV": {"r²SCAN+rVV10": 1.77, "HSE06-D3(BJ)": 2.83}, "band_edges_from_the_vacuum_eV": {"r²SCAN+rVV10": {"highest_filled": -3.59, "lowest_empty": -1.82}, "HSE06-D3(BJ)": {"highest_filled": -4.21, "lowest_empty": -1.38}}, "dipole_e_Å": 0.12}, "the free molecule": {"bonded_neighbours_Å": {"H118": "H119 0.74", "H119": "H118 0.74"}, "bader_charges_e": {"H118": 0.0, "H119": 0.0}, "homo_lumo_gap_eV": {"r²SCAN+rVV10": 10.91, "HSE06-D3(BJ)": 11.49}}, "the bound molecule": {"bonded_neighbours_Å": {"Mo105": "H117 1.68, H116 1.71, H118 1.82, H119 1.85, N100 1.99, C110 2.24, C109 2.25, C106 2.29, C108 2.33, C107 2.36", "H118": "H119 0.88, Mo105 1.82", "H119": "H118 0.88, Mo105 1.85"}, "bader_charges_e": {"Mo105": 1.51, "H118": -0.06, "H119": -0.08, "sum over the atoms from the gas": -0.14}, "gap_eV": {"r²SCAN+rVV10": 2.67, "HSE06-D3(BJ)": 3.71}, "dipole_e_Å": 0.34}}, "vibrations": {"method": "r²SCAN+rVV10, harmonic, with imaginary wavenumbers written as negative", "moving_atoms": "H2", "zero_point_energy_less_the_reactants_eV": 0.18, "wavenumbers_per_cm": [2575, 1676, 983, 927, 646, 500]}, "positions_Å": "Mo105 5.87 7.01 15.36; H118 5.90 5.56 14.25; H119 5.51 6.18 13.75"}, "reactions": [{"sort": "scission of its H–H bond across the fragment's bond to the face", "equation": "MoH₂(C₅H₅)* + H₂ → MoH₃(C₅H₅)* + H*, with that H on an atom that held the fragment", "reacting_bonds": {"where_the_path's_search_began": "with its hydrogen going to an NH bonded to one Mo and one Si", "bonds_to_form": ["H119–N100", "Mo105–H118"], "bonds_to_break": ["H118–H119"], "bonds_free_to_break_or_stay": ["Mo105–N100"]}, "outcome": "One saddle was found on the path.", "values": [{"quantity": "barrier, from the bound molecule to the highest saddle", "eV": {"r²SCAN+rVV10": 0.77, "HSE06-D3(BJ)": 0.73, "optB88-vdW": 0.82, "rev-vdW-DF2": 0.76, "ωB97M-V": 0.78}, "agreement": "The slab's 5 methods with dispersion span 0.09 eV, or 12% of r²SCAN+rVV10's value."}, {"quantity": "energy of the highest saddle, from the reactants apart", "eV": {"r²SCAN+rVV10": 0.55, "HSE06-D3(BJ)": 0.52, "optB88-vdW": 0.63, "rev-vdW-DF2": 0.57, "ωB97M-V": 0.64}, "agreement": "The slab's 5 methods with dispersion agree on the sign, and span 0.12 eV, or 22% of r²SCAN+rVV10's value."}, {"quantity": "reaction energy with all the products on the surface, from the reactants apart", "eV": {"r²SCAN+rVV10": -0.09, "HSE06-D3(BJ)": -0.16, "optB88-vdW": -0.01, "rev-vdW-DF2": -0.03, "ωB97M-V": -0.16}, "agreement": "The slab's 5 methods with dispersion agree on the sign, and span 0.15 eV, about a value near zero."}], "states": [{"state": "the path's start", "is": "a minimum", "energy_eV": -0.18, "lengths_Å": {"H119–N100": 2.52, "Mo105–H118": 1.94, "H118–H119": 0.83, "Mo105–N100": 2.1}, "bonded_neighbours_Å": {"N100": "H101 1.01, Si64 1.69, Mo105 2.10", "Mo105": "H117 1.67, H116 1.70, H119 1.90, H118 1.94, N100 2.10, N67 2.49, C106 2.25, C110 2.27, C109 2.30, C107 2.31, C108 2.35", "H118": "H119 0.83, Mo105 1.94", "H119": "H118 0.83, Mo105 1.90"}, "bader_charges_e": {"N100": -1.7, "Mo105": 1.53, "H118": -0.06, "H119": -0.04, "sum over the atoms from the gas": -0.1}, "gap_eV": {"r²SCAN+rVV10": 3.35, "HSE06-D3(BJ)": 4.12}, "dipole_e_Å": 0.31, "other_bonds_since_the_reactants": "Mo105–H119 formed"}, {"state": "the saddle", "is": "a saddle", "energy_eV": 0.55, "lengths_Å": {"H119–N100": 1.38, "Mo105–H118": 1.9, "H118–H119": 0.98, "Mo105–N100": 2.25}, "angles_deg": {"H118–H119–N100": 155, "Mo105–N100–H119": 59, "H119–H118–Mo105": 78, "N100–Mo105–H118": 67}, "imaginary_wavenumber_per_cm": 1037, "bonded_neighbours_Å": {"N100": "H101 1.01, Si64 1.71, Mo105 2.25", "Mo105": "H117 1.67, H116 1.71, H118 1.90, H119 1.95, C110 2.21, C106 2.22, C109 2.24, C107 2.31, C108 2.33, N100 2.25, N67 2.48", "H118": "H119 0.98, Mo105 1.90", "H119": "H118 0.98, Mo105 1.95"}, "bader_charges_e": {"N100": -1.66, "Mo105": 1.46, "H118": -0.34, "H119": 0.3, "sum over the atoms from the gas": -0.03}, "gap_eV": {"r²SCAN+rVV10": 2.77, "HSE06-D3(BJ)": 3.54}, "dipole_e_Å": 0.19}, {"state": "the path's end", "is": "a minimum", "energy_eV": -0.09, "lengths_Å": {"H119–N100": 1.02, "Mo105–H118": 1.76, "H118–H119": 2.19, "Mo105–N100": 2.32}, "bonded_neighbours_Å": {"N100": "H101 1.02, H119 1.02, Si64 1.76, Mo105 2.32", "Mo105": "H117 1.68, H116 1.74, H118 1.76, C110 2.21, C106 2.22, C109 2.25, C107 2.33, C108 2.36, N100 2.32, N67 2.45", "H118": "Mo105 1.76", "H119": "N100 1.02"}, "bader_charges_e": {"N100": -1.52, "Mo105": 1.43, "H118": -0.44, "H119": 0.4, "sum over the atoms from the gas": -0.03}, "gap_eV": {"r²SCAN+rVV10": 2.24, "HSE06-D3(BJ)": 3.01}, "dipole_e_Å": -0.07}], "vibrations_at_its_top": {"method": "r²SCAN+rVV10, harmonic, with imaginary wavenumbers written as negative", "moving_atoms": "H3N", "zero_point_energy_less_the_reactants_eV": 0.12, "wavenumbers_per_cm": [3542, 1810, 1743, 1307, 1068, 1004, 749, 584, 521, 408, 251, -1016]}, "positions_Å": {"the saddle": "Si64 7.87 7.49 12.57; N100 6.92 7.39 13.98; H101 7.44 6.88 14.68; Mo105 5.70 8.85 15.17; H118 4.74 7.28 14.72; H119 5.61 7.11 14.31", "the path's end": "Si64 7.92 7.48 12.51; N100 6.95 7.38 13.98; H101 7.57 7.28 14.78; Mo105 5.54 8.80 15.15; H118 4.54 7.41 14.72; H119 6.40 6.52 13.96"}}, {"sort": "transfer of its hydrogen to the fragment's C₅H₅", "equation": "MoH₂(C₅H₅)* + H₂ → MoH₃* + CpH", "reacting_bonds": {"where_the_path's_search_began": "at the grafted Mo, with the molecule's hydrogen going straight to the C₅H₅", "bonds_to_form": ["H119–C106", "Mo105–H118"], "bonds_to_break": ["H118–H119"], "bonds_free_to_break_or_stay": ["Mo105–C106", "Mo105–C107", "Mo105–C108", "Mo105–C109", "Mo105–C110"]}, "outcome": "Two saddles were found on the path. The product has a lower form, which DFT relaxed from another start, and the way to it wasn't calculated. DFT relaxed another start at this site to a minimum with the by-product still adsorbed, and that gives the products on the surface. No way to it was joined. The by-product was then taken away and the rest relaxed by DFT, with no saddle for its leaving searched for.", "doubts": ["Some of these results are doubtful; see the notes after them."], "values": [{"quantity": "barrier, from the bound molecule to the highest saddle", "eV": {"r²SCAN+rVV10": 0.61, "HSE06-D3(BJ)": 0.7, "optB88-vdW": 0.59, "rev-vdW-DF2": 0.56, "ωB97M-V": 0.8}, "agreement": "The slab's 5 methods with dispersion span 0.24 eV, or 39% of r²SCAN+rVV10's value."}, {"quantity": "energy of the highest saddle, from the reactants apart", "eV": {"r²SCAN+rVV10": 0.39, "HSE06-D3(BJ)": 0.49, "optB88-vdW": 0.4, "rev-vdW-DF2": 0.38, "ωB97M-V": 0.66}, "agreement": "The slab's 5 methods with dispersion agree on the sign, and span 0.28 eV, or 72% of r²SCAN+rVV10's value."}, {"quantity": "reaction energy with all the products on the surface, from the reactants apart", "eV": {"r²SCAN+rVV10": 0.01, "HSE06-D3(BJ)": -0.02, "optB88-vdW": 0.12, "rev-vdW-DF2": 0.08, "ωB97M-V": 0.17}, "agreement": "The slab's 5 methods with dispersion lie on both sides of zero, and span 0.19 eV."}, {"quantity": "reaction energy with the by-product in the gas, from the reactants apart", "eV": {"r²SCAN+rVV10": 2.35, "HSE06-D3(BJ)": 2.32, "optB88-vdW": 2.26, "rev-vdW-DF2": 2.23, "ωB97M-V": 2.52}, "agreement": "The slab's 5 methods with dispersion agree on the sign, and span 0.29 eV, or 12% of r²SCAN+rVV10's value."}, {"quantity": "the same, with the product in its settled form", "eV": {"r²SCAN+rVV10": 2.17, "HSE06-D3(BJ)": 2.04, "optB88-vdW": 2.4, "rev-vdW-DF2": 2.42, "ωB97M-V": 2.2}, "agreement": "The slab's 5 methods with dispersion agree on the sign, and span 0.38 eV, or 18% of r²SCAN+rVV10's value."}, {"quantity": "desorption energy of the by-product, which includes the surface's relaxation afterwards, with no barrier searched for", "eV": {"r²SCAN+rVV10": 2.35, "HSE06-D3(BJ)": 2.34, "optB88-vdW": 2.14, "rev-vdW-DF2": 2.15, "ωB97M-V": 2.34}, "agreement": "The slab's 5 methods with dispersion agree on the sign, and span 0.21 eV, or 9% of r²SCAN+rVV10's value."}], "notes": ["Where two minima follow each other on the path, the saddle between them wasn't located. They can differ in conformation or in bonding.", "HSE06-D3(BJ)'s values are less sure, since the program warned of the settled product (dispersion reference change)."], "states": [{"state": "saddle 2", "is": "a saddle", "energy_eV": 0.39, "lengths_Å": {"H119–C106": 1.38, "Mo105–H118": 1.68, "H118–H119": 2.04, "Mo105–C106": 2.25, "Mo105–C107": 2.28, "Mo105–C108": 2.36, "Mo105–C109": 2.29, "Mo105–C110": 2.2}, "angles_deg": {"H118–H119–C106": 104, "Mo105–C106–H119": 56, "H119–H118–Mo105": 59, "C106–Mo105–H118": 87, "C107–Mo105–H118": 69, "C108–Mo105–H118": 92, "C109–Mo105–H118": 126, "C110–Mo105–H118": 125}, "imaginary_wavenumber_per_cm": 526, "bonded_neighbours_Å": {"Mo105": "H117 1.68, H118 1.68, H116 1.72, H119 1.86, N100 1.99, C110 2.20, C106 2.25, C107 2.28, C109 2.29, C108 2.36", "C106": "H111 1.09, H119 1.38, C110 1.47, C107 1.47, Mo105 2.25", "C107": "H112 1.08, C108 1.41, C106 1.47, Mo105 2.28", "C108": "H113 1.08, C109 1.41, C107 1.41, Mo105 2.36", "C109": "H114 1.08, C108 1.41, C110 1.42, Mo105 2.29", "C110": "H115 1.08, C109 1.42, C106 1.47, Mo105 2.20", "H118": "Mo105 1.68", "H119": "C106 1.38, Mo105 1.86"}, "bader_charges_e": {"Mo105": 1.58, "C106": -0.07, "C107": -0.13, "C108": -0.08, "C109": -0.12, "C110": -0.19, "H118": -0.26, "H119": -0.11}, "gap_eV": {"r²SCAN+rVV10": 2.45, "HSE06-D3(BJ)": 3.52}, "dipole_e_Å": 0.32, "other_bonds_since_the_reactants": "N67–Mo105 parted"}, {"state": "the settled product", "bonded_neighbours_Å": {"Mo105": "H117 1.66, H118 1.69, H116 1.70, N100 2.08, N94 2.38", "H118": "Mo105 1.69"}, "bader_charges_e": {"Mo105": 1.41, "H118": -0.32}, "moments_muB": {"cell": 2.0, "Mo105": 1.73}, "gap_eV": {"r²SCAN+rVV10": 2.07, "HSE06-D3(BJ)": 3.26}, "dipole_e_Å": 0.03}, {"state": "the products together on the surface", "bonded_neighbours_Å": {"Mo105": "H116 1.70, H117 1.72, H118 1.72, N100 2.02, N67 2.49, C108 2.18, C109 2.26, C107 2.26, C110 2.37", "C106": "H119 1.09, H111 1.11, C107 1.51, C110 1.51", "C107": "H112 1.08, C108 1.43, C106 1.51, Mo105 2.26", "C108": "H113 1.08, C107 1.43, C109 1.44, Mo105 2.18", "C109": "H114 1.08, C110 1.41, C108 1.44, Mo105 2.26", "C110": "H115 1.08, C109 1.41, C106 1.51, Mo105 2.37", "H118": "H117 0.98, Mo105 1.72", "H119": "C106 1.09"}, "bader_charges_e": {"Mo105": 1.48, "C106": 0.09, "C107": -0.16, "C108": -0.23, "C109": -0.18, "C110": -0.13, "H118": -0.07, "H119": -0.02}, "gap_eV": {"r²SCAN+rVV10": 2.68, "HSE06-D3(BJ)": 3.63}, "dipole_e_Å": 0.05}, {"state": "the product without its by-product", "bonded_neighbours_Å": {"Mo105": "H118 1.69, H116 1.70, H117 1.70, N100 2.02, N67 2.34, N57 2.35, Si52 2.40", "H118": "Mo105 1.69"}, "bader_charges_e": {"Mo105": 1.31, "H118": -0.29}, "gap_eV": {"r²SCAN+rVV10": 1.39, "HSE06-D3(BJ)": 2.56}, "dipole_e_Å": -0.1}], "notes_on_the_results": {"doubts": ["Another proposed path, which might be lower, came to nothing in DFT. The path has a hump, at which no saddle was found."]}}], "rates": {"about": "Rates are by transition-state theory, from each named method's energies on r²SCAN+rVV10's structures, with a value for each temperature. The spread is the range of the methods' logarithms. rev-vdW-DF2 and optB88-vdW are close kin, so their agreement shows little. Gases are ideal, with their translation, rigid rotation, symmetry number and spin. Calculated vibrations are r²SCAN+rVV10's harmonic ones, of the whole molecule and of the surface's light atoms that it engages. A small imaginary one counts as real, and any under 50 cm⁻¹ is raised to that. Estimated vibrations come from a rule of ours, which turns a gas's rigid motions into soft vibrations and is fitted to calculated ones, so their prefactors are only typical ones. On 919 calculated states, most of them outside that fit, it misses the free energy's thermal part by 12% on average (about 13-fold in a rate at 280 °C), and by far more with bulky ligands, so it's shifted to match a like calculated state where there is one. Where H₂ meets a precursor's fragment, the estimate for a top or an added product is instead the median of the like calculated ones, which misses those by 7% on average. Every site is taken to cover 0.2 nm², to match the calculated one, to ignore its neighbours and to trap each molecule that strikes it while it's empty. Desorption follows from that by detailed balance. “At once” marks a constant over kT/h, about 10¹³ s⁻¹, where this theory fails and no spread is given. A reaction's rate is how fast an unreacted site is converted for good, if that were its only reaction. A product can fall back until its by-product leaves, or until a further step uses it up, which is assumed to take a second. Only the time that a site spends unreacted is counted, so a rate can exceed that step's. The rate includes the wait for a molecule, so it can't exceed the collisions, and methods that all reach that limit may still differ on the barrier. Tunnelling, other conformers and a weakly bound molecule's free gliding are left out, so the spread isn't the whole error. These are single steps on an ideal face, and not rates of growth.", "celsius": [150, 250, 350, 450], "gas_pressure_Pa": 10, "log10_collisions_with_a_site_per_second": [5.3, 5.2, 5.2, 5.1], "the_whole_molecule": {"vibrations": "calculated", "entropy_of_adsorption_J_per_mol_K_at_250_C_and_1_bar": -131, "desorption": {"log10_rate_constant_per_second": {"r²SCAN+rVV10": ["at once", "at once", "at once", "at once"], "rev-vdW-DF2": ["at once", "at once", "at once", "at once"], "optB88-vdW": ["at once", "at once", "at once", "at once"], "HSE06-D3(BJ)": ["at once", "at once", "at once", "at once"], "ωB97M-V": ["at once", "at once", "at once", "at once"]}}, "log10_share_of_sites_taken_if_it_did_not_react": {"r²SCAN+rVV10": [-9.2, -9.5, -9.7, -9.9], "rev-vdW-DF2": [-9.6, -9.8, -10.0, -10.1], "optB88-vdW": [-9.5, -9.7, -9.9, -10.0], "HSE06-D3(BJ)": [-9.3, -9.6, -9.8, -9.9], "ωB97M-V": [-10.1, -10.2, -10.3, -10.4], "spread": [0.9, 0.7, 0.6, 0.5]}}, "reactions": [{"equation": "MoH₂(C₅H₅)* + H₂ → MoH₃(C₅H₅)* + H*, with that H on an atom that held the fragment", "note": "By r²SCAN+rVV10 at 150 °C its product mostly falls back, so its rate rests on the assumed further step, and would be higher if that is quicker.", "vibrations": "calculated", "over_its_transition_state_from_the_bound_molecule": {"log10_prefactor_per_second_at_250_C": 13.2, "arrhenius_activation_energy_eV_at_250_C": {"r²SCAN+rVV10": 0.73, "rev-vdW-DF2": 0.72, "optB88-vdW": 0.79, "HSE06-D3(BJ)": 0.69, "ωB97M-V": 0.74}, "log10_rate_constant_per_second": {"r²SCAN+rVV10": [4.5, 6.2, 7.3, 8.1], "rev-vdW-DF2": [4.6, 6.3, 7.4, 8.2], "optB88-vdW": [3.8, 5.6, 6.8, 7.7], "HSE06-D3(BJ)": [4.9, 6.5, 7.6, 8.4], "ωB97M-V": [4.3, 6.0, 7.2, 8.0], "spread": [1.1, 0.9, 0.8, 0.7]}}, "log10_reverse_rate_constant_per_second": {"r²SCAN+rVV10": [6.8, 8.0, 8.8, 9.4], "rev-vdW-DF2": [7.2, 8.4, 9.1, 9.7], "optB88-vdW": [6.8, 8.0, 8.8, 9.4], "HSE06-D3(BJ)": [6.3, 7.6, 8.5, 9.1], "ωB97M-V": [4.9, 6.4, 7.5, 8.3], "spread": [2.3, 2.0, 1.6, 1.4]}, "log10_rate_of_first_reaching_its_product_per_site_per_second": {"r²SCAN+rVV10": [-4.7, -3.3, -2.4, -1.8], "rev-vdW-DF2": [-4.9, -3.5, -2.6, -1.9], "optB88-vdW": [-5.7, -4.1, -3.1, -2.3], "HSE06-D3(BJ)": [-4.4, -3.1, -2.2, -1.6], "ωB97M-V": [-5.8, -4.2, -3.2, -2.4], "spread": [1.4, 1.1, 1.0, 0.8]}, "log10_rate_per_site_per_second_if_it_were_the_only_reaction": {"r²SCAN+rVV10": [-11.4, -11.3, -11.2, -11.1], "rev-vdW-DF2": [-12.2, -11.9, -11.7, -11.6], "optB88-vdW": [-12.4, -12.1, -11.9, -11.7], "HSE06-D3(BJ)": [-10.7, -10.7, -10.7, -10.7], "ωB97M-V": [-10.6, -10.6, -10.7, -10.7], "spread": [1.8, 1.5, 1.2, 1.0]}}, {"equation": "MoH₂(C₅H₅)* + H₂ → MoH₃* + CpH", "note": "By r²SCAN+rVV10 at 150 °C its product mostly falls back, so its rate rests on the assumed further step, and would be higher if that is quicker.", "vibrations": "calculated and estimated", "over_its_transition_state_from_the_bound_molecule": {"log10_prefactor_per_second_at_250_C": 13.4, "arrhenius_activation_energy_eV_at_250_C": {"r²SCAN+rVV10": 0.58, "rev-vdW-DF2": 0.52, "optB88-vdW": 0.56, "HSE06-D3(BJ)": 0.66, "ωB97M-V": 0.76}, "log10_rate_constant_per_second": {"r²SCAN+rVV10": [6.5, 7.8, 8.7, 9.4], "rev-vdW-DF2": [7.1, 8.3, 9.1, 9.7], "optB88-vdW": [6.8, 8.0, 8.9, 9.5], "HSE06-D3(BJ)": [5.5, 7.0, 8.0, 8.8], "ωB97M-V": [4.3, 6.0, 7.2, 8.1], "spread": [2.8, 2.3, 1.9, 1.6]}}, "log10_reverse_rate_constant_per_second": {"r²SCAN+rVV10": [10.0, 10.7, 11.2, 11.5], "rev-vdW-DF2": [11.1, 11.5, 11.9, 12.1], "optB88-vdW": [11.4, 11.8, 12.1, 12.3], "HSE06-D3(BJ)": [8.6, 9.5, 10.2, 10.7], "ωB97M-V": [8.8, 9.7, 10.3, 10.8], "spread": [2.8, 2.3, 1.9, 1.6]}, "desorption_of_its_by_product": {"log10_prefactor_per_second_at_250_C": 18.5, "arrhenius_activation_energy_eV_at_250_C": {"r²SCAN+rVV10": 2.22, "rev-vdW-DF2": 2.02, "optB88-vdW": 2.01, "HSE06-D3(BJ)": 2.21, "ωB97M-V": 2.22}, "log10_rate_constant_per_second": {"r²SCAN+rVV10": [-8.0, -2.9, 0.5, 3.0], "rev-vdW-DF2": [-5.6, -1.0, 2.1, 4.3], "optB88-vdW": [-5.5, -0.9, 2.2, 4.4], "HSE06-D3(BJ)": [-7.9, -2.9, 0.5, 3.0], "ωB97M-V": [-8.0, -2.9, 0.5, 3.0], "spread": [2.5, 2.0, 1.7, 1.4]}}, "log10_rate_of_first_reaching_its_product_per_site_per_second": {"r²SCAN+rVV10": [-2.7, -1.7, -1.0, -0.5], "rev-vdW-DF2": [-2.4, -1.5, -0.8, -0.3], "optB88-vdW": [-2.7, -1.7, -1.0, -0.5], "HSE06-D3(BJ)": [-3.8, -2.6, -1.7, -1.1], "ωB97M-V": [-5.8, -4.2, -3.1, -2.3], "spread": [3.4, 2.7, 2.3, 2.0]}, "log10_rate_per_site_per_second_if_it_were_the_only_reaction": {"r²SCAN+rVV10": [-12.7, -12.4, -11.5, -9.0], "rev-vdW-DF2": [-13.5, -13.0, -10.6, -8.1], "optB88-vdW": [-14.1, -13.4, -10.9, -8.4], "HSE06-D3(BJ)": [-12.4, -12.1, -11.3, -8.8], "ωB97M-V": [-14.7, -13.9, -12.8, -10.2], "spread": [2.3, 1.8, 2.2, 2.1]}}]}, "notes_on_the_results": {"doubts": ["The fragment is taken as given. By r²SCAN+rVV10 at 250 °C and 10 Pa it forms at 10^-14.6 s⁻¹ for each site.", "The face has rearranged under the bound molecule, in that 1 of its Mo–N bonds parted. The binding includes that, and no barrier to it was searched for.", "D3's coefficients for Mo switch near these structures, by a step of about 0.14 eV for each such atom, so HSE06-D3(BJ)'s values are less sure."]}, "run_times": ["r²SCAN+rVV10 relaxation, with the learned potential PET-MAD choosing the steps, 20 runs (108 to 119 atoms): 55 to 1,474 s each on 16 vCPUs (AMD EPYC, Intel Xeon).", "r²SCAN+rVV10 single point, with a search for lower electronic states, 38 runs (108 to 119 atoms): 55 to 369 s each on 16 vCPUs (AMD EPYC, Intel Xeon).", "r²SCAN+rVV10 relaxation of a molecule in the DFT code, with the learned potential PET-MAD choosing the steps, 3 runs (2 to 11 atoms): 15 to 33 s each on 8 vCPUs (AMD EPYC, Intel Xeon).", "r²SCAN+rVV10 single point of a molecule in the DFT code, with a search for lower electronic states, 3 runs (2 to 11 atoms): 15 to 114 s each on 8 vCPUs (AMD EPYC, Intel Xeon).", "search for the step's paths with the learned potential PET-MAD and D3(BJ), 2 runs (119 atoms): 5,834 to 6,327 s each on 16 vCPUs (AMD EPYC).", "first guesses at the step's saddles with the learned potential PET-MAD and D3(BJ), 2 runs (119 atoms): 324 to 786 s each on 16 vCPUs (AMD EPYC).", "searches for saddles and their ends with a learned potential, and not DFT, 6 runs (119 atoms): 21 to 459 s each on one shared H100.", "turning groups about their bonds, with no energies, 2 runs: 3 s each on 4 vCPUs (AMD EPYC).", "checks of the proposed structures with the learned potential PET-MAD and D3(BJ), 2 runs (119 atoms): 337 to 728 s each on 8 vCPUs (AMD EPYC, Intel Xeon).", "r²SCAN+rVV10 search for saddles and their ends in the DFT code, with the learned potential PET-MAD choosing the steps, 4 runs (119 atoms): 251 to 1,540 s each on 32 vCPUs (AMD EPYC, Intel Xeon).", "anneals by molecular dynamics, and relaxations with a learned potential, and not DFT, 4 runs (108 to 119 atoms): 51 to 76 s each on one shared H100.", "rev-vdW-DF2 single point of a molecule in the DFT code, with a search for lower electronic states, 3 runs (2 to 11 atoms): 9 to 50 s each on 8 vCPUs (AMD EPYC, Intel Xeon).", "optB88-vdW single point of a molecule in the DFT code, with a search for lower electronic states, 3 runs (2 to 11 atoms): 10 to 54 s each on 8 vCPUs (AMD EPYC, Intel Xeon).", "HSE06-D3(BJ) single point of a molecule in the DFT code, with a search for lower electronic states, 3 runs (2 to 11 atoms): 16 to 62 s each on 8 vCPUs (AMD EPYC, Intel Xeon).", "ωB97M-V single point of a molecule in the DFT code, with a search for lower electronic states, 3 runs (2 to 11 atoms): 22 to 154 s each on 8 vCPUs (AMD EPYC, Intel Xeon).", "rev-vdW-DF2 single point, with a search for lower electronic states, 5 runs (108 to 119 atoms): 42 to 189 s each on 16 vCPUs (Intel Xeon).", "optB88-vdW single point, with a search for lower electronic states, 5 runs (108 to 119 atoms): 43 to 219 s each on 16 vCPUs (AMD EPYC, Intel Xeon).", "HSE06-D3(BJ) single point, with a search for lower electronic states, 5 runs (108 to 119 atoms): 170 to 541 s each on 16 vCPUs (AMD EPYC, Intel Xeon).", "ωB97M-V single point, with a search for lower electronic states, 5 runs (108 to 119 atoms): 753 to 2,818 s each on 16 vCPUs (AMD EPYC, Intel Xeon).", "rev-vdW-DF2 single points on 3 structures in the DFT code, with a search for lower electronic states, 2 runs (119 atoms): 89 to 138 s each on 16 vCPUs (AMD EPYC).", "optB88-vdW single points on 3 structures in the DFT code, with a search for lower electronic states, 2 runs (119 atoms): 158 to 259 s each on 16 vCPUs (AMD EPYC, Intel Xeon).", "HSE06-D3(BJ) single points on 3 structures in the DFT code, with a search for lower electronic states, 2 runs (119 atoms): 752 to 774 s each on 16 vCPUs (Intel Xeon).", "ωB97M-V single points on 3 structures in the DFT code, with a search for lower electronic states, 2 runs (119 atoms): 2,254 to 3,129 s each on 16 vCPUs (Intel Xeon).", "rev-vdW-DF2 single points on 5 structures in the DFT code, with a search for lower electronic states (119 atoms): 425 s on 16 vCPUs (Intel Xeon).", "optB88-vdW single points on 5 structures in the DFT code, with a search for lower electronic states (119 atoms): 277 s on 16 vCPUs (Intel Xeon).", "HSE06-D3(BJ) single points on 5 structures in the DFT code, with a search for lower electronic states (119 atoms): 1,037 s on 16 vCPUs (AMD EPYC).", "ωB97M-V single points on 5 structures in the DFT code, with a search for lower electronic states (119 atoms): 4,411 s on 16 vCPUs (AMD EPYC).", "rev-vdW-DF2 single points on 6 structures in the DFT code, with a search for lower electronic states (119 atoms): 743 s on 16 vCPUs (Intel Xeon).", "optB88-vdW single points on 6 structures in the DFT code, with a search for lower electronic states (119 atoms): 443 s on 16 vCPUs (Intel Xeon).", "HSE06-D3(BJ) single points on 6 structures in the DFT code, with a search for lower electronic states (119 atoms): 3,162 s on 16 vCPUs (Intel Xeon).", "ωB97M-V single points on 6 structures in the DFT code, with a search for lower electronic states (119 atoms): 11,817 s on 16 vCPUs (Intel Xeon).", "r²SCAN+rVV10 force constants by finite differences in the DFT code, 8 runs (108 to 119 atoms): 68 to 639 s each on 16 vCPUs (AMD EPYC, Intel Xeon).", "r²SCAN+rVV10 force constants by finite differences in the DFT code, 2 runs (2 to 11 atoms): 29 to 200 s each on 8 vCPUs (AMD EPYC)."]}